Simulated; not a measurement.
{"formula": "NaGeO(AsO4)", "space_group": "C2/c", "property": "spin–orbit splittings at the band edges", "method": {"name": "r²SCAN with spin–orbit coupling", "program": "dft", "known_error": "In our tests on 11 semiconductors with no atom heavier than tellurium, r²SCAN's split-off energies were typically 5% under the measured ones (in Carrier and Wei, arXiv:cond-mat/0403409), while its gaps are usually too narrow, and its spin splittings have had only one test against measurement (Sakano et al., arXiv:1205.3005)."}, "notes": ["The bands, and so the gap, were made self-consistent with spin–orbit coupling, with no atom moved.", "The crystal has an inversion, which with time reversal keeps every level twofold, so no band's spins are split.", "Coordinates of k are in the reciprocal axes of the conventional cell.", "The remaining notes are on the crystal's structure and ground state.", "The gap in r²SCAN is typically 20 to 30% too narrow, by our tests."], "structure": {"cell": {"a": 6.572, "b": 8.673, "c": 6.771, "beta": 113.42}, "sites": [["Na", "4e", 0, 0.3285, 0.25], ["Ge", "4a", 0, 0, 0], ["As", "4e", 0, 0.6847, 0.25], ["O", "4e", 0, 0.0683, 0.25], ["O", "8f", 0.1076, 0.2045, 0.6095], ["O", "8f", 0.191, 0.4335, 0.9259]], "relaxed_in": "r²SCAN", "starting_structure": "a calculated one from the Alexandria database"}, "values": {"r²SCAN_gap_without_the_coupling_eV": 3.14, "r²SCAN_gap_with_the_coupling_eV": 3.14, "valence_top_at": "near k = (0.37, 0.02, −0.21)", "conduction_bottom_at": "Γ", "valence_spin_splitting_meV": 0, "valence_spin_splitting_coefficient_α_eV_Å": 0, "conduction_spin_splitting_meV": 0, "conduction_spin_splitting_coefficient_α_eV_Å": 0}, "ground_state": {"method": "r²SCAN", "program": "dft", "energy_above_hull_meV_per_atom": 0, "magnetic_order": "none"}, "notes_on_the_results": {"notes": ["Without the coupling, neither edge is a threefold level that lies clear of the other bands, so no split-off energy is given."]}, "run_times": {"this_property": ["r²SCAN+SOC single point with band energies (16 atoms, 63 k-points, with a search for the band edges over many further k-points): 11 s on 16 vCPUs (AMD EPYC)."]}}